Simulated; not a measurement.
{"formula": "RbEuW2O8", "space_group": "C2/c", "property": "band gap", "method": {"name": "HSE06, without phonons or spin–orbit coupling", "program": "dft", "known_error": "We have no test on trivalent europium, whose empty 4f level may set the gap, and in our tests on three chalcogenides of divalent europium, whose gaps start from 4f levels, HSE06 was 1 to 1.5 eV narrower than the measured gap."}, "notes": ["Whether the gap is direct is judged in the zone of the magnetic cell, which is twice as large as the crystal's primitive cell and folds its bands.", "Spin–orbit coupling, which is left out, splits a partly filled f shell, and may change this gap markedly.", "The remaining notes are on the crystal's structure and ground state.", "r²SCAN puts Eu's filled 4f levels too high, which narrows the gap of a compound of divalent Eu or closes it, and its volume can be 5% too small. It also binds trivalent Eu too weakly, by about 0.6 eV for each Eu atom beyond its usual error, in our test against measurement.", "r²SCAN can choose the wrong magnetic order, or give one to a crystal that really has none."], "caution": "The crystal's structure or ground state is in some doubt; see the notes after the results.", "structure": {"cell": {"a": 10.733, "b": 10.59, "c": 7.627, "beta": 130.47}, "sites": [["Rb", "4e", 0, 0.1978, 0.25], ["Eu", "4e", 0, 0.772, 0.25], ["W", "8f", 0.1938, 0.4991, 0.7319], ["O", "8f", 0.0246, 0.3937, 0.9736], ["O", "8f", 0.1305, 0.0778, 0.6943], ["O", "8f", 0.1879, 0.4297, 0.4374], ["O", "8f", 0.2287, 0.1566, 0.1344]], "relaxed_in": "r²SCAN", "starting_structure": "a calculated one from the Materials Project"}, "values": {"band_gap_eV": 3.33, "gap_type": "indirect, but nearly direct", "least_direct_gap_eV": 3.34, "band_gap_with_spin_orbit_eV": null}, "ground_state": {"method": "r²SCAN", "program": "dft", "energy_above_hull_meV_per_atom": 0, "band_gap_eV": 0.56, "band_gap_with_spin_orbit_eV": 0.58, "magnetic_order": "antiferromagnetic"}, "notes_on_the_results": {"notes": ["HSE06 with spin–orbit coupling isn't set up here for magnets. The change that the coupling makes in r²SCAN would leave a gap of 3.35 eV, but what it does to this partly filled shell there needn't hold in HSE06.", "The remaining notes are on the crystal's structure and ground state.", "Its Eu has a moment of about 6 μB, which marks it as trivalent, or nearly so. The real trivalent ion has no moment in its ground state, since its orbital moment, which is left out here, cancels its spin. r²SCAN also puts its one empty majority-spin 4f level at or just above the Fermi level, which closes any real gap or makes it far too narrow."]}, "run_times": {"this_property": ["HSE06 single point with band energies (48 atoms, 12 k-points, bands at 6 k-points, spin-polarised): 9.9 min on 32 vCPUs (Intel Xeon)."]}}